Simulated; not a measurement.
{"material": "amorphous La₂O₃", "defect": "Tl in place of La", "method": "These results are calculated by density functional theory, in the hybrid HSE06 unless a key names another functional. The film is modelled by 6 periodic cells, with no surface, which were chosen from 9 for a low energy and a wide gap. First the learned potential PET-MAD-S 1.6 quenched them from the melt at about 400 K/ps, with springs to keep hot anions from pairing. r²SCAN then aged each by keeping whichever of over 100 local disturbances lowered it, and r²SCAN+rVV10 relaxed it to zero stress. Plain r²SCAN then relaxed its atoms once more. Each site is a random La atom of a cell. The film only relaxes about the defect, and isn't melted or annealed with it, so an impurity that was there during growth may be bonded otherwise. Our plane-wave PAW DFT code relaxed each charge at fixed volume and spin, first in r²SCAN (500 eV) from distorted starts and from the neighbouring charges' structures, and then in HSE06 (450 eV) from the best of those, at Γ. Spin–orbit coupling and zero-point motion are left out. Charged cells have Kumagai and Oba's correction, and vertical levels that of Gake et al., both in our own code, with the film's dielectric constants from perturbation theory in r²SCAN, at Γ in one to three of its cells.", "known_error": "In our tests, mostly on vacancies, H and main-group guests in oxides and nitrides, a site's thermodynamic level in HSE06 moved by 0.05 eV in VASP at the same structures (root mean square), by 0.2 in a cell four times as large, and by 0.2 with 60% more starts, which moved a mean of six sites by 0.1. Most hardly moved, and a few by 1 eV or more. Those starts moved HSE06's vertical levels by 0.4 eV, and formation energies in both HSE06 and r²SCAN by 0.2, apart from two sites in Si₃N₄. Where we compared them, HSE06's gaps of such cells lay from about 1.5 eV under measured ones (SiO₂ and AlN) to about 1 over (Nb₂O₅), so whether a level near an edge is in a real film's gap isn't settled.", "check_against_measurements": "In HSE06, eleven vertical levels in amorphous oxides were 0.9 eV from measured absorption, photoemission and detrapping energies (root mean square), which misses our bar of 0.6, though an absorption also has the attraction that these leave out. The error in a change was 1.2 eV, against 2.1 for predicting none. HSE06's thermodynamic levels in two silicate glasses failed against redox potentials in melts: under 80% of pairs were in order, and changes were worse than predicting none. A melt compensates each charge and these cells don't, and the errors follow the defect's charge, by about 1 eV for each unit.", "definitions": "A level is the Fermi level at which two relaxed charges are equal in energy, whatever barrier lies between them. A vertical level keeps the atoms of its first charge, and has no attraction between electron and hole. Each method's edges are its own highest filled and lowest empty levels of the same cell with nothing added. They can be tail states, and they and the film's own traps can lie on the miscoordinated atoms that a fast quench leaves. U is the level at which a charge gains an electron less that at which it loses one. It is given only at sites where every carrier is on or beside the defect, and the spin on the Tl changes in both steps with no bond between anions made or broken, so its mean needn't be the difference of the mean levels. A carrier counts as spread if under about half of it lies in a sphere of 15 atoms' volume. So small a cell can't hold a shallow, hydrogen-like state. A state with no unpaired electron is spin-restricted. Each method has its own state of each charge, which is the lowest that it found, except that one with a spread carrier has to be 0.7 eV lower to count, and one with a carrier trapped elsewhere 0.5 eV. Charges that weren't tried can be lower, as the film itself can trap further carriers. A bond is any contact within 0.45 Å of the covalent radii's sum that no third atom bridges at over 80°. Formation energies have the Fermi level at the method's own valence edge, and exchange atoms with hcp Tl and double hcp La. They leave out what the glass itself gained, where undoing the defect shows a gain. If the Tl held all the change, its formal valence would be the charge plus 3.", "charges_tried": ["+1", "0", "−1", "−2"], "sites": 6, "levels": [{"charges": "+1/0", "above_valence_edge_in_hse06_ev": {"mean": 0.55, "standard_deviation": 0.18, "sites": 6}, "below_conduction_edge_in_hse06_ev": {"mean": 4.2, "standard_deviation": 0.14, "sites": 6}, "above_valence_edge_by_site_in_hse06_ev": [0.64, 0.51, 0.34, 0.86, 0.51, 0.46], "above_valence_edge_where_all_carriers_are_on_or_beside_the_defect_in_hse06_ev": {"mean": 0.56, "standard_deviation": 0.2, "sites": 5}, "above_valence_edge_in_r2scan_ev": {"mean": 0.08, "standard_deviation": 0.17, "sites": 6}, "notes_on_hse06": ["At 4 of the 6 sites the spin changes on the atoms beside the Tl, and hardly on the Tl itself.", "At 1 of the 6 sites a carrier lies mainly on the film's atoms beyond the defect's first neighbours at charge +1, in a trap that the film has anyway or that the defect made."]}, {"charges": "0/−1", "above_valence_edge_in_hse06_ev": {"mean": 2.59, "standard_deviation": 0.23, "sites": 6}, "below_conduction_edge_in_hse06_ev": {"mean": 2.16, "standard_deviation": 0.19, "sites": 6}, "above_valence_edge_by_site_in_hse06_ev": [2.66, 2.74, 2.54, 2.91, 2.23, 2.5], "above_valence_edge_in_r2scan_ev": {"mean": 1.79, "standard_deviation": 0.26, "sites": 6}}, {"charges": "−1/−2", "above_valence_edge_in_hse06_ev": {"mean": 1.63, "standard_deviation": 0.27, "sites": 6}, "below_conduction_edge_in_hse06_ev": {"mean": 3.13, "standard_deviation": 0.22, "sites": 6}, "above_valence_edge_by_site_in_hse06_ev": [1.67, 1.94, 1.49, 1.93, 1.26, 1.5], "above_valence_edge_in_r2scan_ev": {"mean": 0.94, "standard_deviation": 0.25, "sites": 6}}, {"charges": "0/−2", "above_valence_edge_in_hse06_ev": {"mean": 2.11, "standard_deviation": 0.25, "sites": 6}, "below_conduction_edge_in_hse06_ev": {"mean": 2.64, "standard_deviation": 0.2, "sites": 6}, "above_valence_edge_by_site_in_hse06_ev": [2.16, 2.34, 2.02, 2.42, 1.74, 2.0], "above_valence_edge_in_r2scan_ev": {"mean": 1.37, "standard_deviation": 0.25, "sites": 6}}], "vertical_levels": [{"from_charge": "+1", "to_charge": "0", "above_valence_edge_in_hse06_ev": {"mean": 2.32, "standard_deviation": 0.51, "sites": 5}, "below_conduction_edge_in_hse06_ev": {"mean": 2.43, "standard_deviation": 0.49, "sites": 5}, "above_valence_edge_by_site_in_hse06_ev": [2.22, null, 1.77, 2.68, 2.99, 1.93], "notes_on_hse06": ["At 1 of the 6 sites there is no value, as a carrier lay away from the defect, the orbital nearest the gap wasn't the defect's, the changed state wasn't found on it, or a calculation failed. The mean leaves such sites out."]}, {"from_charge": "0", "to_charge": "−1", "above_valence_edge_in_hse06_ev": {"mean": 4.26, "standard_deviation": 0.21, "sites": 6}, "below_conduction_edge_in_hse06_ev": {"mean": 0.5, "standard_deviation": 0.13, "sites": 6}, "above_valence_edge_by_site_in_hse06_ev": [4.41, 4.36, 4.09, 4.54, 4.07, 4.05]}, {"from_charge": "−1", "to_charge": "0", "above_valence_edge_in_hse06_ev": {"mean": 0.89, "standard_deviation": 0.27, "sites": 6}, "below_conduction_edge_in_hse06_ev": {"mean": 3.87, "standard_deviation": 0.22, "sites": 6}, "above_valence_edge_by_site_in_hse06_ev": [1.02, 1.15, 0.88, 1.1, 0.42, 0.75]}, {"from_charge": "−1", "to_charge": "−2", "above_valence_edge_in_hse06_ev": {"mean": 3.04, "standard_deviation": 0.32, "sites": 6}, "below_conduction_edge_in_hse06_ev": {"mean": 1.72, "standard_deviation": 0.26, "sites": 6}, "above_valence_edge_by_site_in_hse06_ev": [3.23, 3.33, 3.02, 3.31, 2.49, 2.88]}, {"from_charge": "−2", "to_charge": "−1", "above_valence_edge_in_hse06_ev": {"mean": 0.43, "standard_deviation": 0.22, "sites": 6}, "below_conduction_edge_in_hse06_ev": {"mean": 4.33, "standard_deviation": 0.16, "sites": 6}, "above_valence_edge_by_site_in_hse06_ev": [0.44, 0.66, 0.26, 0.71, 0.28, 0.21]}], "u_by_charge_in_hse06_ev": {"−1": {"mean": -0.96, "standard_deviation": 0.08, "sites": 6}}, "states_in_hse06": [{"charge": "+1", "sites_by_where_its_carriers_lie": {"on or beside the defect": 5, "some trapped elsewhere in the film": 1}, "sites_where_it_is_the_lowest_of_the_charges_tried_somewhere_in_the_gap": 6, "sites_by_unpaired_electrons": {"1": 6}, "sites_by_element_with_most_spin": {"O": 5, "Tl": 1}, "sites_with_a_new_bond_between_anions": {"O–O": 1}, "the_guests_spin_and_bonds_are_of": "the 5 of these sites with no carrier elsewhere", "spin_on_the_added_Tl_where_the_state_has_unpaired_electrons": {"mean": 0.06, "standard_deviation": 0.15, "sites": 5}, "bonds_of_the_added_Tl": {"O": {"mean_number": 4.2, "mean_length_angstrom": 2.23}}, "formation_energy_in_r2scan_ev": {"mean": 7.13, "standard_deviation": 0.18, "sites": 6}}, {"charge": "0", "sites_where_it_is_the_lowest_of_the_charges_tried_somewhere_in_the_gap": 6, "sites_by_unpaired_electrons": {"0": 6}, "bonds_of_the_added_Tl": {"O": {"mean_number": 5.0, "mean_length_angstrom": 2.25}}, "formation_energy_in_r2scan_ev": {"mean": 7.21, "standard_deviation": 0.18, "sites": 6}}, {"charge": "−1", "sites_by_where_its_carriers_lie": {"on or beside the defect": 6}, "sites_where_it_is_the_lowest_of_the_charges_tried_somewhere_in_the_gap": 0, "sites_by_unpaired_electrons": {"1": 6}, "sites_by_element_with_most_spin": {"Tl": 5, "O": 1}, "spin_on_the_added_Tl_where_the_state_has_unpaired_electrons": {"mean": 0.35, "standard_deviation": 0.03, "sites": 6}, "bonds_of_the_added_Tl": {"O": {"mean_number": 3.7, "mean_length_angstrom": 2.34}, "La": {"mean_number": 0.2, "mean_length_angstrom": 3.36}}, "formation_energy_in_r2scan_ev": {"mean": 9.0, "standard_deviation": 0.38, "sites": 6}}, {"charge": "−2", "sites_by_where_its_carriers_lie": {"on or beside the defect": 6}, "sites_where_it_is_the_lowest_of_the_charges_tried_somewhere_in_the_gap": 6, "sites_by_unpaired_electrons": {"0": 6}, "bonds_of_the_added_Tl": {"O": {"mean_number": 1.8, "mean_length_angstrom": 2.4}, "La": {"mean_number": 1.2, "mean_length_angstrom": 3.49}}, "formation_energy_in_r2scan_ev": {"mean": 9.95, "standard_deviation": 0.61, "sites": 6}}], "film": {"cells": 6, "atoms_in_a_cell": {"La": 42, "O": 63}, "atoms_of_all_its_cells_by_number_of_bonds_in_r2scan": {"La": {"5": 21, "6": 139, "7": 86, "8": 6}, "O": {"3": 15, "4": 277, "5": 82, "6": 4}}, "density_in_r2scan_rvv10_g_per_cm3": 6.2, "static_dielectric_constant_in_r2scan": 27.33, "electronic_dielectric_constant_in_r2scan": 4.31, "gap_in_hse06_ev": 4.76, "gap_in_r2scan_ev": 3.74, "cells_found_to_trap_one_hole_stably_with_nothing_added_in_hse06": "6 of 6", "level_of_that_hole_above_valence_edge_in_hse06_ev": {"mean": 0.87, "standard_deviation": 0.08, "sites": 6}, "cells_found_to_trap_one_electron_stably_with_nothing_added_in_hse06": "6 of 6", "level_of_that_electron_above_valence_edge_in_hse06_ev": {"mean": 4.09, "standard_deviation": 0.18, "sites": 6}}, "run_times": ["a batch of r²SCAN relaxations in our DFT code, 171 runs (105 atoms): 15 to 744 s each on 16 vCPUs (AMD EPYC).", "a batch of HSE06 relaxations in our DFT code, 50 runs (105 atoms): 52 to 1,959 s each on 16 vCPUs (AMD EPYC, Intel Xeon).", "a batch of HSE06 single points in our DFT code, 6 runs (105 atoms): 329 to 435 s each on 16 vCPUs (AMD EPYC)."]}